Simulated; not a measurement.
{"subject": "Diffusion of one Ta adatom on Ru(0001) under 3% of biaxial compression", "series": ["Adatoms on Ru(0001) under 3% of biaxial compression, in which the adatom changes", "Ta adatoms on Ru(0001), under strain, in which the biaxial strain changes"], "substrate": "The cell has Ru₆₄ and one adatom, in 10.46 × 10.46 Å at 60°, and is 21.9 Å high. It was cut from the hcp crystal (a = 2.697 Å in r²SCAN+rVV10, and r²SCAN+rVV10's c/a of 1.577), with close-packed rows along x, and its lowest 32 atoms are held. The clean slab was relaxed in each semilocal method, also from one random shake, which found nothing lower by over 0.02 eV. No other reconstruction was tried, whatever the real face does.", "method": {"r²SCAN+rVV10": "Plane-wave PAW in the DFT code, with a cutoff of 450 eV (the middle of a smooth one), 3 × 3 k-points centred on Γ, Gaussian smearing of 0.15 eV extrapolated to zero, and a dipole correction. Sites and saddles were run without spin, unless a test of each found a lower magnetic state. Each site and saddle is converged to 0.03 eV/Å on DFT's own forces, and each saddle's DFT curvature along its path is negative or nearly zero, unless a doubt says otherwise. Forces had an SCF tolerance of 1e-6 eV an atom, which is looser than the default. Each energy had the default, and the program's search for lower electronic states.", "PBEsol": "Converged in the same way at its own lattice constant (-0.2%), with a cutoff of 420 eV. Its points began at r²SCAN+rVV10's, and it had no search of its own for other sites or paths.", "RPBE": "Converged in the same way at its own lattice constant (+1.4%), with a cutoff of 420 eV. Its points began at r²SCAN+rVV10's, and it had no search of its own for other sites or paths.", "search": "The learned potential PET-MAD-S v1.6.0 and then PET-OMAD-S v1.0.0, corrected to this case's 12 r²SCAN+rVV10 points, proposed the structures. From 6 unlike places it found 2 sites and traced 2 paths between sites, and 1 exchange with one surface atom, of which DFT followed the lowest if it came within about 0.6 eV of the hops. Every energy here is DFT's, but which sites a saddle joins, and the stability of each point in other directions, rest on that corrected potential. An exchange that DFT didn't follow can still end far below the adatom's lowest site.", "left_out": "The energies have no zero-point or thermal part, and no spin–orbit coupling. The cell is neutral, and the surface has no defects but those named."}, "known_errors": ["No measurement on a strained, capped, alloyed or partly covered metal was compared. Against 87 measured barriers on flat faces, mostly of metals, r²SCAN+rVV10's median error is 26% (0.08 eV), more often too high than too low, which misses our mark of 20%. Between cases that share an adatom or a substrate and differ by over 0.1 eV, it has the right order in 169 of 186 pairs, with a mean error of 47% of the mean difference. The measurements have errors too, and those of different laboratories sometimes differ severalfold. On the 67 that all three have, the median errors are 25% in r²SCAN+rVV10, 26% in PBEsol and 19% in RPBE.", "Against 26 measured adsorption energies of metal atoms, nearly all on metals, r²SCAN+rVV10's median error is 26% (0.53 eV; always guessing the measured median gives 15%), and it binds too strongly in 21. That misses our mark of 10%.", "A harder search from other starts, begun on another potential, was made for 24 random cases of this sort. It changed none of 31 barriers by over 0.03 eV, and 2 more had a value in only one of the searches. Rearranged structures are only met by chance, and it met one over 0.1 eV below the usual search's lowest in 1 of those cases. In one its lowest site was 1.6 eV (20%) higher.", "In 15 random cases on flat metals, two more layers with a finer k-mesh and more vacuum changed barriers by a mean of 0.01 eV (2% of their mean size) and at most 0.03 eV, and adsorption energies by a mean of 0.04 eV (1% or less of their mean size) and at most 0.14 eV. In 1 case the larger cell gave no barrier. In one more the two cells' lowest sites were unlike structures, 2.8 eV apart.", "In 11 random cases on flat metals, a wider cell changed barriers by a mean of 0.01 eV (3% of their mean size) and at most 0.07 eV, and adsorption energies by a mean of 0.04 eV (1% of their mean size) and at most 0.11 eV. In one more the two cells' lowest sites were unlike structures, 1.1 eV apart."], "meanings": "An adsorption energy is from the clean slab and the free atom, and is negative where the atom binds. A barrier for hopping is the highest saddle on the lowest route that was found from the adatom's lowest site to a copy of it, less that site's energy. A structure counts as rearranged, and not as a site, if an atom of the slab has left its place, or if the adatom lies over 2 Å below where it would touch the slab from above (by covalent radii).", "energies_eV": {"barrier for hopping, in the easiest direction": {"r²SCAN+rVV10": 0.519, "PBEsol": 0.507, "RPBE": 0.481}, "adsorption energy": {"r²SCAN+rVV10": -7.78, "PBEsol": -8.349, "RPBE": -6.984}}, "agreement_between_methods": ["The barrier for hopping spans 0.038 eV among these 3 methods, or 8% of their mean size.", "The adsorption energy spans 1.365 eV among these 3 methods, or 18% of their mean size.", "They agree on the sign of each energy that more than one of them gives."], "rates_per_second": {"about": "At 25, 100, 250 and 400 °C, for crossing one copy of that saddle from the site that its barrier counts from, by transition-state theory with no tunnelling or recrossing. Every method takes r²SCAN+rVV10's prefactors, which treat the adatom alone, on a held slab, as a quantum harmonic oscillator. The prefactors haven't been checked against measurements, and an error of 0.1 eV in a barrier changes a rate 49-fold at 25 °C and 5.6-fold at 400 °C.", "hopping, in the easiest direction": {"prefactor": "2.1e12, 2.1e12, 2.1e12, 2.1e12 (from vibrations of 2.5, 2.5 and 5.9 THz at the site, and 3.1 and 5.8 THz across the saddle)", "r²SCAN+rVV10": "3.6e3, 2.1e5, 2.1e7, 2.8e8", "PBEsol": "5.7e3, 3.0e5, 2.8e7, 3.4e8", "RPBE": "1.6e4, 6.8e5, 4.9e7, 5.3e8", "fastest_over_slowest": "4.4, 3.3, 2.3, 1.9"}}, "routes_in_r²SCAN+rVV10": {"barrier for hopping, in the easiest direction": "Routes of this height span the whole plane. On the corrected potential one of them has 2 moves, of 1.5 and 1.5 Å, and advances by (-1.3, 2.3) Å."}, "sites_and_saddles_in_r²SCAN+rVV10": {"lowest site": {"place": "an hcp hollow (above an atom of the second layer)", "nearest_neighbours_A": "3 Ru at 2.38", "height_over_the_clean_slab's_outermost_atom_A": 1.86, "most_displaced_atom_of_the_slab": "Ru, by 0.13 Å", "adatom's_Bader_charge_e": 0.89, "adatom's_Hirshfeld_moment_muB": 0.0, "change_in_the_work_function_eV": -0.99, "atoms_around_the_adatom_A": "Ta 0.00 0.00 0.00; Ru -1.38 -0.80 -1.77; Ru 0.00 1.60 -1.77; Ru 1.38 -0.80 -1.77; Ru -2.62 1.51 -1.85; Ru 0.00 -3.02 -1.85; Ru 2.62 1.51 -1.85; Ru 0.00 0.00 -3.99"}, "saddle of the hop": {"energy_over_the_lowest_site_eV": 0.519, "place": "0.2 Å from a bridge", "nearest_neighbours_A": "2 Ru at 2.31, 1 Ru at 2.69", "height_over_the_clean_slab's_outermost_atom_A": 1.87, "most_displaced_atom_of_the_slab": "Ru, by 0.15 Å", "adatom's_Bader_charge_e": 0.88, "adatom's_Hirshfeld_moment_muB": 0.0, "change_in_the_work_function_eV": -0.99, "adatom's_rough_share_of_the_motion_along_the_path": 0.91, "atoms_around_the_adatom_A": "Ta 0.00 0.00 0.00; Ru 0.53 -1.32 -1.82; Ru -0.88 1.12 -1.82; Ru 1.78 1.03 -1.72; Ru -2.15 -1.24 -1.79; Ru 0.48 3.31 -1.86; Ru 3.10 -1.24 -1.86; Ru -3.47 1.03 -1.87; Ru -0.84 -3.52 -1.87; Ru -0.84 -0.48 -4.00"}, "other site 1": {"energy_over_the_lowest_site_eV": 0.419, "place": "an fcc hollow (above no atom of the second layer)", "nearest_neighbours_A": "1 Ru at 2.38, 2 Ru at 2.39", "height_over_the_clean_slab's_outermost_atom_A": 1.9, "most_displaced_atom_of_the_slab": "Ru, by 0.12 Å", "adatom's_Bader_charge_e": 0.91, "adatom's_Hirshfeld_moment_muB": 0.0, "change_in_the_work_function_eV": -0.99, "atoms_around_the_adatom_A": "Ta 0.00 0.00 0.00; Ru -1.36 0.79 -1.79; Ru 0.00 -1.57 -1.79; Ru 1.37 0.79 -1.79; Ru -2.62 -1.52 -1.87; Ru 0.00 3.03 -1.87; Ru 2.63 -1.52 -1.87"}}, "clean_surface": {"work_function_eV": {"r²SCAN+rVV10": 5.3, "PBEsol": 5.3, "RPBE": 4.97}, "top_layer's_d_band_centre_from_the_Fermi_level_eV": {"r²SCAN+rVV10": {"Ru": -1.7}}}, "free_atom": {"moment_muB": {"r²SCAN+rVV10": 3.0, "PBEsol": 3.0, "RPBE": 3.0}}, "run_times": ["r²SCAN+rVV10 relaxation of a bulk metal in the DFT code (2 atoms): 12 s on 8 vCPUs (AMD EPYC).", "r²SCAN+rVV10 relaxation of a clean slab (64 atoms): 314 s on 16 vCPUs (AMD EPYC).", "search for sites and paths on the learned potential PET-MAD-S v1.6.0 (65 atoms): 168 s on 8 vCPUs (Intel Xeon).", "r²SCAN+rVV10 single points that steer the search in the DFT code, 3 runs (65 atoms): 11 to 16 s each on one H100.", "search for sites and paths on the learned potential PET-OMAD-S v1.0.0, corrected to the DFT points so far, 3 runs (65 atoms): 60 to 184 s each on 8 vCPUs (AMD EPYC, Intel Xeon).", "r²SCAN+rVV10 points that settle a minimum, and its search for lower states, in the DFT code, 2 runs (65 atoms): 37 to 45 s each on one H100.", "r²SCAN+rVV10 points that settle a saddle, and its search for lower states, in the DFT code (65 atoms): 41 s on one H100.", "r²SCAN+rVV10 single point of a clean slab, with the search for lower states, in the DFT code (64 atoms): 406 s on 16 vCPUs (AMD EPYC).", "r²SCAN+rVV10 states of a free atom in the DFT code (1 atoms): 49 s on 8 vCPUs (AMD EPYC).", "r²SCAN+rVV10 single points for the adatom's vibrations in the DFT code, 2 runs (65 atoms): 19 to 21 s each on one H100.", "PBEsol relaxation of a bulk metal in the DFT code (2 atoms): 8 s on 8 vCPUs (AMD EPYC).", "PBEsol relaxation of a clean slab, 2 runs (64 atoms): 22 to 298 s each on 16 vCPUs (AMD EPYC).", "PBEsol single point of a clean slab, with the search for lower states, in the DFT code (64 atoms): 291 s on 16 vCPUs (AMD EPYC).", "PBEsol states of a free atom in the DFT code (1 atoms): 16 s on 8 vCPUs (AMD EPYC).", "PBEsol points that settle a minimum, and its search for lower states, in the DFT code (65 atoms): 28 s on one H100.", "PBEsol points that settle a saddle, and its search for lower states, in the DFT code (65 atoms): 25 s on one H100.", "RPBE relaxation of a bulk metal in the DFT code (2 atoms): 8 s on 8 vCPUs (AMD EPYC).", "RPBE relaxation of a clean slab, 2 runs (64 atoms): 23 to 290 s each on 16 vCPUs (AMD EPYC).", "RPBE single point of a clean slab, with the search for lower states, in the DFT code (64 atoms): 247 s on 16 vCPUs (AMD EPYC).", "RPBE states of a free atom in the DFT code (1 atoms): 17 s on 8 vCPUs (AMD EPYC).", "RPBE points that settle a minimum, and its search for lower states, in the DFT code (65 atoms): 23 s on one H100.", "RPBE points that settle a saddle, and its search for lower states, in the DFT code (65 atoms): 34 s on one H100."]}